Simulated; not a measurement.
{"formula": "MgCu5Ge2", "space_group": "P4/mmm", "property": "electric field gradients and quadrupole couplings", "method": {"name": "r²SCAN", "program": "dft", "known_error": "In our tests on 74 crystals, 83 quadrupole couplings of various elements lay typically 10% from the measured ones, and within 25% four times in five, though small ones can be far off."}, "notes": ["The gradients are for atoms at rest. Vzz is the tensor's principal value of largest size. A coupling is the size of eQVzz/h, for the isotope's tabulated quadrupole moment Q (Stone, IAEA, INDC(NDS)-0833, 2021). A site's number counts its element's sites in the structure's order."], "caution": "Some of these results are doubtful; see the notes after them.", "structure": {"cell": {"a": 4.059, "c": 6.456}, "sites": [["Mg", "1a", 0, 0, 0], ["Cu", "1d", 0.5, 0.5, 0.5], ["Cu", "4i", 0, 0.5, 0.2679], ["Ge", "1b", 0, 0, 0.5], ["Ge", "1c", 0.5, 0.5, 0]], "relaxed_in": "r²SCAN", "starting_structure": "a calculated one from the Open Quantum Materials Database"}, "values": {"sites": {"Mg": {"Vzz_1e21_V_per_m2": 0.02}, "Cu1": {"Vzz_1e21_V_per_m2": 1.25, "asymmetry": 0.0, "Vzz_axis": "along c", "isotope": "63Cu", "quadrupole_coupling_size_MHz": 6.66, "highest_NQR_line_MHz": 3.33}, "Cu2": {"Vzz_1e21_V_per_m2": -1.27, "asymmetry": 0.44, "Vzz_axis": "at right angles to c", "isotope": "63Cu", "quadrupole_coupling_size_MHz": 6.77, "highest_NQR_line_MHz": 3.49}, "Ge1": {"Vzz_1e21_V_per_m2": -0.51, "asymmetry": 0.0, "isotope": "73Ge", "quadrupole_coupling_size_MHz": 2.44, "highest_NQR_line_MHz": 0.406}, "Ge2": {"Vzz_1e21_V_per_m2": 5.65, "asymmetry": 0.0, "isotope": "73Ge", "quadrupole_coupling_size_MHz": 26.8, "highest_NQR_line_MHz": 4.47}}}, "ground_state": {"method": "r²SCAN", "program": "dft", "energy_above_hull_meV_per_atom": 109, "magnetic_order": "none"}, "notes_on_the_results": {"notes": ["At Cu1, a coarser mesh of k-points changes the gradient by 7%.", "By Löwdin's projections, Cu1's d orbitals hold 9.81 electrons, and dxy + dx²−y² − (dxz + dyz)/2 − dz² is −0.01, with z along the axis of Vzz; Cu2's d orbitals hold 9.78 electrons, and dxy + dx²−y² − (dxz + dyz)/2 − dz² is −0.01, with z along the axis of Vzz. These counts move charge from anions to cations, so they compare only between sites with like neighbours, and to about 0.03 electron. A positive imbalance makes Vzz more positive, but uneven p orbitals, which aren't counted, often outweigh it.", "At Mg, Ge1 and Ge2, a coarser mesh of k-points may change the gradient by up to a quarter, or by 0.04 × 10²¹ V/m² where it is small.", "At Mg the asymmetry comes out as 0.00, and 25Mg's coupling and highest NQR line as 0.087 and 0.026 MHz. Only Vzz is given as a value, and it shows only that the gradient is near zero, since in a metal so small a one may be mostly the k-mesh's noise."]}, "run_times": {"this_property": ["r²SCAN single point with electric field gradients (8 atoms, 3,528 k-points): 12 s on 16 vCPUs (AMD EPYC).", "r²SCAN single point with electric field gradients (8 atoms, 1,694 k-points): 60 s on 4 vCPUs (Intel Xeon).", "r²SCAN single point (8 atoms, 810 k-points): 46 s on 4 vCPUs (Intel Xeon).", "Together these used 10 vCPU-minutes."]}}